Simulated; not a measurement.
{"material": "amorphous SiO₂/largely crystalline HfO₂ with an oxide layer of 50% Sm and 50% V", "family": "dipole layers between amorphous silica and largely crystalline hafnia", "design": {"dopant": "Sm", "codopant": "V", "share": 50}, "added_cations_1e14_per_cm2": {"Sm": 3.63, "V": 3.63}, "method": "Learned potentials made this structure. NEP89 quenched the two films, and PET-MAD relaxed them, and then, with every mass set to 25 u, melted the middle of the stack at 5000 K, held it at 3200 K for 4.5 ps, cooled it to 1400 K in 9 ps and then to 100 K, and relaxed it. r²SCAN in our DFT code at 500 eV (PAW, Γ point, dipole correction) then relaxed it for up to 12 steps, towards 0.12 eV/Å. Atoms tagged 0 stayed where the potentials put them, and those tagged 2 moved as one body. The undoped stacks' and crystalline oxides' values were calculated beforehand in our DFT code, with the same PAW files. A threshold shift is the vacuum step of a blank, which is the same stack with a layer of HfO₂, less this stack's. The learned potential is poor for open 4f shells, so it melted Y in place of Sm, and only the DFT relaxation tells the two apart. There Sm is trivalent, with its 4f electrons held in the core, so their levels are left out of the gap.", "check_against_measurements": "This method missed its check: for six elements, differences between mean shifts were 0.32 V off, where 0.25 was allowed and predicting no change gives 0.44. That supports a large change's direction, and not its size. The other quantities are unchecked. No measured shift was compared for Sm. No measured shift was compared for V.", "limits": "There is no silicon channel, gate metal or fixed charge, and the layer was put at the interface by hand. The potentials have no explicit long-range electrostatics. PET-MAD's energies favour large dipoles more than r²SCAN's do, so it probably exaggerates differences between layers. The slab's free faces can set its gap. The melt's height is fixed by an assumed volume for each oxide, which the added thickness mostly repeats.", "note": "This is one small glass. Its step scatters from glass to glass by 0.6 to 1.2 V, depending on the layer, so only the mean of many is a prediction. A state's shares are as our DFT code divides it among the atoms, and another division would give other shares.", "caution": "Some of these results are doubtful; see the notes after them.", "zero_of_the_shifts": "The blank only adds HfO₂ to HfO₂, which should shift nothing, yet its vacuum step lies 0.26 ± 0.05 V from that of the stack with no layer, for an unknown cause. So the zero of these shifts is unsure by about that much, and those from the blank were mostly more negative than the measured ones. This layer's mean shift is negative from the blank and positive from the stack with no layer, so the calculation doesn't show which way it moves a threshold.", "threshold_shift_of_all_cells_V": {"mean": -0.241, "standard_error": 0.066, "cells": 127, "mean_from_the_stack_with_no_layer": 0.026}, "r2SCAN": {"vacuum_step_hafnia_less_silica_eV": -1.723, "slab_gap_eV": 1.869, "highest_filled_state_shares": {"O": 0.95, "Si": 0.0, "Hf": 0.05, "V": 0.0, "Sm": 0.0}, "lowest_empty_state_shares": {"O": 0.26, "Si": 0.01, "Hf": 0.01, "V": 0.72, "Sm": 0.0}, "threshold_shift_V": 0.384, "largest_force_left_eV_per_angstrom": 0.298, "dopants": {"Sm": {"effective_coordination_number": 5.69, "oxygen_bond_angstrom": 2.34, "share_of_its_oxygens_on_Si": 0.39, "share_of_its_oxygens_on_Hf": 0.5}, "V": {"effective_coordination_number": 3.99, "oxygen_bond_angstrom": 1.721, "share_of_its_oxygens_on_Si": 0.12, "share_of_its_oxygens_on_Hf": 0.62}}, "Si_O_Si_bridges": 43, "oxygens_on_one_Si": 11, "O_O_bonds": 0}, "structure_from_the_learned_potentials": {"cell_angstrom": [10.5, 10.5, 30.0], "elements": "O Si O O O O Si O O O Si O O O Si O O Si O Si O Si O O O Si O Si Si O Si Si O O O O Si O O O O O Si O O O O O Si Si Si Si O O O O O O O O Si O O Si Si Si O O Si O Si O Hf O O O Hf Hf Hf O O O Hf Hf O O O Hf Hf O O Hf O O O O Hf O O Hf Hf Hf O O O O O O Hf O Hf O O O O O Hf O Hf Hf O Hf O Hf O O O O O O Hf O Hf O O O O O Hf Hf O O O O O O O O V O Sm O O V O Sm Sm O O O O O O V O Sm V O", "tags": "101011110110010110111010100010111101110000100001001010100100000101101100222222211122122112121111122112221122211121212121212121212211221212111211111111111111111111111111", "positions_angstrom": [[6.207, 10.167, 14.609], [9.276, 6.598, 8.977], [2.881, 0.353, 11.41], [2.996, 5.014, 5.26], [6.944, 2.49, 11.289], [9.788, 0.988, 11.787], [9.81, 4.642, 12.502], [1.256, 1.068, 13.51], [1.563, 6.036, 6.991], [8.682, 6.489, 10.511], [0.464, 1.942, 12.423], [9.256, 2.443, 7.544], [2.486, 1.594, 8.984], [8.6, 10.032, 13.623], [8.118, 1.306, 7.433], [7.456, 10.464, 11.154], [3.633, 6.285, 12.25], [5.619, 5.34, 8.531], [5.072, 1.069, 10.228], [3.5, 0.628, 9.973], [10.473, 3.314, 13.189], [3.418, 9.474, 7.514], [3.899, 3.713, 12.017], [8.483, 7.932, 8.458], [4.365, 9.182, 21.04], [4.455, 5.193, 5.962], [5.246, 6.572, 5.6], [1.819, 4.564, 6.327], [7.63, 0.466, 14.52], [4.248, 5.209, 7.62], [4.452, 3.182, 13.432], [1.165, 3.879, 10.31], [10.457, 4.688, 11.024], [8.236, 4.319, 12.584], [0.328, 7.123, 8.923], [4.704, 7.17, 14.617], [8.831, 10.188, 12.002], [2.48, 4.829, 10.259], [0.644, 3.569, 8.831], [4.739, 2.2, 7.677], [10.146, 8.079, 6.549], [4.772, 8.794, 6.938], [8.809, 7.24, 11.964], [6.522, 4.073, 8.012], [7.016, 1.912, 6.399], [3.622, 9.763, 9.116], [6.17, 6.789, 8.058], [7.547, 7.371, 12.933], [5.922, 2.996, 6.92], [5.887, 7.631, 6.685], [6.683, 1.181, 10.344], [8.675, 8.676, 7.033], [4.374, 1.591, 13.584], [8.685, 10.321, 7.082], [1.333, 2.528, 11.184], [0.257, 4.085, 6.224], [2.465, 3.141, 6.848], [9.903, 6.28, 12.918], [2.119, 8.528, 7.367], [7.323, 1.287, 8.848], [10.026, 3.853, 7.677], [3.101, 0.407, 6.781], [5.366, 3.873, 5.66], [3.406, 7.188, 13.613], [0.922, 7.451, 7.43], [7.229, 3.083, 12.768], [9.454, 8.725, 11.646], [9.201, 5.213, 8.078], [3.818, 5.088, 11.145], [5.088, 5.296, 10.1], [3.167, 1.871, 7.529], [7.318, 8.254, 6.195], [9.643, 2.398, 23.211], [8.288, 9.402, 24.671], [3.038, 5.898, 24.681], [8.288, 5.898, 24.673], [9.656, 5.897, 23.204], [6.987, 4.146, 24.31], [9.656, 9.399, 23.202], [4.155, 5.511, 21.035], [7.336, 2.641, 20.087], [9.579, 6.303, 21.068], [1.741, 7.648, 24.311], [6.993, 7.649, 24.302], [6.913, 9.298, 20.812], [8.23, 0.662, 22.721], [5.838, 2.4, 24.739], [3.493, 1.861, 19.281], [7.982, 7.535, 20.669], [2.98, 4.14, 22.73], [4.803, 0.421, 18.81], [1.733, 0.65, 24.318], [9.577, 3.146, 17.334], [9.487, 9.727, 21.091], [6.894, 5.91, 21.034], [6.729, 7.39, 18.906], [2.995, 0.182, 13.352], [0.586, 2.398, 24.74], [5.509, 4.146, 22.926], [7.993, 0.513, 20.542], [2.338, 4.296, 20.629], [4.404, 5.898, 23.208], [0.26, 4.146, 22.928], [5.848, 5.903, 24.731], [1.734, 6.241, 20.156], [3.037, 3.767, 18.891], [2.992, 7.65, 22.727], [5.508, 0.652, 22.926], [4.392, 2.4, 23.218], [4.485, 2.679, 20.924], [8.921, 9.667, 17.478], [1.655, 3.407, 16.412], [5.849, 9.397, 24.732], [9.352, 8.004, 18.899], [5.519, 7.65, 22.914], [9.676, 2.055, 21.099], [6.986, 0.651, 24.31], [5.359, 8.866, 16.976], [4.403, 9.4, 23.21], [10.416, 6.253, 19.29], [3.029, 2.401, 24.699], [2.865, 7.902, 20.63], [8.23, 4.139, 22.722], [9.205, 3.097, 19.37], [0.596, 5.902, 24.735], [0.107, 0.021, 16.571], [3.037, 9.401, 24.682], [7.947, 0.555, 16.126], [0.26, 0.653, 22.927], [2.979, 0.662, 22.732], [5.875, 4.292, 20.666], [9.991, 4.859, 15.187], [1.735, 4.145, 24.317], [8.28, 2.4, 24.69], [0.468, 5.825, 17.273], [0.27, 7.649, 22.918], [3.844, 7.843, 18.88], [8.243, 7.65, 22.717], [0.63, 0.525, 20.446], [5.458, 9.081, 19.265], [1.643, 8.452, 16.994], [0.596, 9.396, 24.734], [6.9, 6.116, 16.491], [9.554, 0.861, 19.026], [7.272, 10.238, 18.532], [2.176, 6.801, 14.65], [8.567, 5.168, 18.709], [0.318, 4.215, 19.76], [3.406, 3.732, 16.457], [5.955, 3.749, 13.501], [6.764, 7.91, 14.853], [5.888, 4.708, 18.659], [1.903, 2.112, 20.594], [1.705, 10.184, 16.94], [3.808, 5.257, 16.908], [5.665, 0.461, 16.728], [3.672, 7.451, 16.67], [4.304, 2.392, 17.114], [8.84, 8.267, 16.026], [1.958, 0.548, 18.496], [7.685, 1.926, 13.82], [3.68, 3.794, 14.738], [2.862, 0.036, 15.734], [7.02, 5.851, 18.114], [3.143, 8.73, 13.223], [0.106, 7.035, 15.308], [0.127, 4.233, 16.578], [1.529, 9.275, 20.526]]}, "structure_after_r2SCAN": {"cell_angstrom": [10.5, 10.5, 30.0], "elements": "O Si O O O O Si O O O Si O O O Si O O Si O Si O Si O O O Si O Si Si O Si Si O O O O Si O O O O O Si O O O O O Si Si Si Si O O O O O O O O Si O O Si Si Si O O Si O Si O Hf O O O Hf Hf Hf O O O Hf Hf O O O Hf Hf O O Hf O O O O Hf O O Hf Hf Hf O O O O O O Hf O Hf O O O O O Hf O Hf Hf O Hf O Hf O O O O O O Hf O Hf O O O O O Hf Hf O O O O O O O O V O Sm O O V O Sm Sm O O O O O O V O Sm V O", "tags": "101011110110010110111010100010111101110000100001001010100100000101101100222222211122122112121111122112221122211121212121212121212211221212111211111111111111111111111111", "positions_angstrom": [[6.182, 10.234, 14.149], [9.276, 6.598, 8.977], [2.939, 0.402, 11.376], [2.996, 5.014, 5.26], [6.919, 2.606, 11.161], [9.856, 0.867, 11.497], [9.876, 4.629, 12.662], [1.22, 0.887, 13.37], [1.563, 6.036, 6.991], [8.611, 6.346, 10.418], [0.447, 1.802, 12.283], [9.256, 2.443, 7.544], [2.486, 1.594, 8.984], [8.698, 10.028, 13.431], [8.118, 1.306, 7.433], [7.386, 10.52, 11.128], [3.498, 6.395, 11.931], [5.619, 5.34, 8.531], [5.057, 1.135, 10.191], [3.518, 0.649, 9.929], [10.351, 3.065, 13.092], [3.418, 9.474, 7.514], [3.905, 3.818, 12.095], [8.483, 7.932, 8.458], [4.119, 9.207, 20.604], [4.455, 5.193, 5.962], [5.246, 6.572, 5.6], [1.819, 4.564, 6.327], [7.629, 0.47, 14.206], [4.248, 5.209, 7.62], [4.486, 3.314, 13.505], [1.198, 3.853, 10.317], [10.696, 4.745, 11.229], [8.286, 4.38, 12.484], [0.328, 7.123, 8.923], [4.562, 6.926, 14.356], [8.829, 10.155, 11.791], [2.58, 4.672, 10.106], [0.644, 3.569, 8.831], [4.739, 2.2, 7.677], [10.146, 8.079, 6.549], [4.772, 8.794, 6.938], [8.712, 7.227, 11.774], [6.522, 4.073, 8.012], [7.016, 1.912, 6.399], [3.622, 9.763, 9.116], [6.17, 6.789, 8.058], [7.402, 7.413, 12.642], [5.922, 2.996, 6.92], [5.887, 7.631, 6.685], [6.656, 1.243, 10.311], [8.675, 8.676, 7.033], [4.309, 1.726, 13.788], [8.685, 10.321, 7.082], [1.378, 2.477, 11.145], [0.257, 4.085, 6.224], [2.465, 3.141, 6.848], [9.812, 6.427, 12.74], [2.119, 8.528, 7.367], [7.323, 1.287, 8.848], [10.026, 3.853, 7.677], [3.101, 0.407, 6.781], [5.366, 3.873, 5.66], [3.358, 7.225, 13.311], [0.922, 7.451, 7.43], [7.269, 3.16, 12.634], [9.36, 8.689, 11.365], [9.201, 5.213, 8.078], [3.823, 5.068, 11.046], [5.147, 5.264, 10.096], [3.167, 1.871, 7.529], [7.318, 8.254, 6.195], [9.376, 2.399, 22.74], [8.022, 9.403, 24.2], [2.771, 5.899, 24.21], [8.021, 5.898, 24.202], [9.389, 5.898, 22.733], [6.72, 4.146, 23.839], [9.389, 9.4, 22.731], [3.912, 5.506, 20.575], [7.13, 2.661, 19.616], [9.33, 6.279, 20.617], [1.474, 7.648, 23.84], [6.726, 7.649, 23.831], [6.67, 9.31, 20.416], [7.963, 0.663, 22.25], [5.572, 2.401, 24.268], [3.308, 1.861, 18.868], [7.773, 7.584, 20.195], [2.713, 4.141, 22.259], [4.6, 0.433, 18.404], [1.467, 0.651, 23.847], [9.389, 3.213, 16.777], [9.246, 9.739, 20.618], [6.667, 5.93, 20.524], [6.511, 7.405, 18.445], [3.051, 0.229, 13.278], [0.319, 2.399, 24.269], [5.242, 4.146, 22.455], [7.76, 0.532, 20.105], [2.088, 4.32, 20.193], [4.137, 5.899, 22.737], [-0.007, 4.146, 22.457], [5.581, 5.904, 24.26], [1.493, 6.259, 19.692], [2.732, 3.779, 18.418], [2.725, 7.651, 22.256], [5.241, 0.653, 22.455], [4.125, 2.4, 22.746], [4.26, 2.698, 20.466], [8.746, 9.767, 17.126], [1.517, 3.462, 16.016], [5.582, 9.397, 24.261], [9.129, 7.969, 18.513], [5.252, 7.65, 22.443], [9.424, 2.063, 20.641], [6.72, 0.652, 23.839], [5.255, 8.961, 16.548], [4.136, 9.401, 22.739], [10.169, 6.226, 18.852], [2.763, 2.402, 24.228], [2.632, 7.927, 20.171], [7.964, 4.14, 22.251], [9.004, 3.081, 18.873], [0.33, 5.902, 24.264], [-0.057, 0.158, 16.097], [2.77, 9.402, 24.211], [7.803, 0.602, 15.826], [-0.007, 0.653, 22.456], [2.712, 0.663, 22.261], [5.7, 4.292, 20.239], [10.026, 4.907, 14.475], [1.468, 4.146, 23.846], [8.013, 2.401, 24.219], [0.141, 5.758, 16.785], [0.004, 7.65, 22.447], [3.63, 7.936, 18.45], [7.976, 7.651, 22.246], [0.429, 0.563, 20.065], [5.264, 9.116, 18.834], [1.239, 8.535, 16.747], [0.329, 9.396, 24.263], [6.774, 6.02, 16.112], [9.397, 0.907, 18.57], [7.116, 10.253, 18.197], [2.016, 7.03, 14.241], [8.332, 5.107, 18.299], [0.086, 4.199, 19.313], [3.203, 3.942, 16.441], [6.03, 3.754, 13.486], [6.558, 7.937, 14.574], [5.633, 4.677, 18.222], [1.674, 2.166, 20.177], [1.459, 10.234, 16.615], [3.375, 5.531, 16.795], [5.392, 0.642, 16.201], [3.406, 7.708, 16.222], [4.108, 2.474, 16.935], [8.606, 8.358, 15.747], [1.717, 0.557, 18.157], [7.768, 1.932, 13.561], [3.776, 4.035, 14.78], [2.834, -0.12, 15.555], [6.799, 5.82, 17.732], [3.436, 8.822, 13.105], [-0.117, 7.224, 14.87], [-0.027, 4.219, 16.001], [1.287, 9.289, 20.117]]}, "notes_on_the_results": {"known_limit": "Where our DFT code holds a lanthanide's 4f shell in the core, it uses pslibrary's PAW files with an added f projector. That projector was set by agreement with VASP, so a repeat in VASP isn't wholly independent. "}, "run_times": ["melt and quench of 2 cells with the learned potential PET-MAD, 64 runs (168 atoms): 2,203 to 5,305 s each on 4 vCPUs (AMD EPYC, Intel Xeon).", "r²SCAN relaxation in our DFT code, 128 runs (168 atoms): 153 to 782 s each on 16 vCPUs (AMD EPYC, Intel Xeon).", "HSE06 single point in our DFT code, 4 runs (168 atoms): 536 to 917 s each on 16 vCPUs (AMD EPYC)."]}